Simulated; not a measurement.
{"formula": "Tl3Br5Cl", "space_group": "C2/m", "property": "electric field gradients and quadrupole couplings", "method": {"name": "r²SCAN+rVV10", "program": "dft", "known_error": "In our tests on 74 crystals, 83 quadrupole couplings of various elements lay typically 10% from the measured ones, and within 25% four times in five, though small ones can be far off."}, "notes": ["The gradients are for atoms at rest. Vzz is the tensor's principal value of largest size. A coupling is the size of eQVzz/h, for the isotope's tabulated quadrupole moment Q (Stone, IAEA, INDC(NDS)-0833, 2021). A site's number counts its element's sites in the structure's order.", "Spin–orbit coupling is left out, which can move the gradients at and beside Tl. In our tests it moved some heavy elements' by next to nothing, and Bi's in Bi₂Se₃ by over half.", "We haven't compared a gradient at Tl1, Tl2, Tl3 and Tl4 with measurement, so the known error doesn't cover it."], "caution": "Some of these results are doubtful; see the notes after them.", "structure": {"cell": {"a": 10.075, "b": 10.48, "c": 12.352, "beta": 114.29}, "sites": [["Tl", "2a", 0, 0, 0], ["Tl", "2d", 0, 0.5, 0.5], ["Tl", "4i", -0.008, 0, 0.3276], ["Tl", "4i", 0.5001, 0, 0.8401], ["Br", "4g", 0, 0.2489, 0], ["Br", "4i", 0.217, 0, 0.5726], ["Br", "4i", 0.2159, 0, 0.2365], ["Br", "8j", 0.0013, 0.2468, 0.6697], ["Cl", "4i", 0.2061, 0, 0.9048]], "relaxed_in": "r²SCAN+rVV10", "starting_structure": "a calculated one from the Alexandria database"}, "values": {"sites": {"Tl1": {"Vzz_1e21_V_per_m2": -27.2, "asymmetry": 0.36}, "Tl2": {"Vzz_1e21_V_per_m2": -0.71, "asymmetry": 0.16}, "Tl3": {"Vzz_1e21_V_per_m2": -31.2, "asymmetry": 0.19}, "Tl4": {"Vzz_1e21_V_per_m2": -3.22, "asymmetry": 0.87}, "Br1": {"Vzz_1e21_V_per_m2": 51.3, "asymmetry": 0.16, "isotope": "79Br", "quadrupole_coupling_size_MHz": 383, "highest_NQR_line_MHz": 192}, "Br2": {"Vzz_1e21_V_per_m2": -29.1, "asymmetry": 0.25, "isotope": "79Br", "quadrupole_coupling_size_MHz": 217, "highest_NQR_line_MHz": 110}, "Br3": {"Vzz_1e21_V_per_m2": -30.3, "asymmetry": 0.19, "isotope": "79Br", "quadrupole_coupling_size_MHz": 226, "highest_NQR_line_MHz": 114}, "Br4": {"Vzz_1e21_V_per_m2": 53.1, "asymmetry": 0.16, "isotope": "79Br", "quadrupole_coupling_size_MHz": 397, "highest_NQR_line_MHz": 199}, "Cl": {"Vzz_1e21_V_per_m2": -12.9, "asymmetry": 0.22, "Vzz_axis": "along b", "isotope": "35Cl", "quadrupole_coupling_size_MHz": 25.5, "highest_NQR_line_MHz": 12.9}}}, "ground_state": {"method": "r²SCAN+rVV10", "program": "dft", "energy_above_hull_meV_per_atom": 59, "magnetic_order": "none"}, "notes_on_the_results": {"notes": ["By Löwdin's projections, Cl's p orbital along the axis of Vzz holds 1.95 electrons, and the two across it 1.73 each on average. These counts move charge from anions to cations, so they compare only between sites with like neighbours, and to about 0.03 electron. In our tests such counts followed large changes of a gradient, but not always those of about 10%.", "Where the asymmetry is near 1, Vzz's sign and axis say little.", "The remaining notes are on the crystal's structure and ground state.", "The crystal's relaxation moved far from the starting structure.", "At its size, the gap in r²SCAN+rVV10 is typically 20 to 40% too narrow, by our tests, and can be under half the real one."]}, "run_times": {"this_property": ["r²SCAN+rVV10 single point with electric field gradients (18 atoms, 75 k-points): 20 s on 16 vCPUs (Intel Xeon).", "r²SCAN+rVV10 single point (18 atoms, 75 k-points): 17 s on 16 vCPUs (Intel Xeon).", "Together these used 9.9 vCPU-minutes."]}}